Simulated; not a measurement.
{"formula": "EuCo2P2", "space_group": "I4/mmm", "property": "a calculation that gave no result", "of": {"calculation": "a search for hops in a learned potential", "settings": {"ion": "Co", "by": "interstitial"}}, "method": {"name": "a search for hops in a learned potential, for the crystal as relaxed in r²SCAN", "program": "UPET 0.3.1, and the DFT code"}, "notes": ["The remaining notes are on the crystal's structure and ground state.", "r²SCAN puts Eu's filled 4f levels too high, which narrows the gap of a compound of divalent Eu or closes it, and its volume can be 5% too small.", "r²SCAN can give a metal moments that are too large, or that the real one lacks, and can choose the wrong order."], "caution": "The crystal's structure or ground state is in some doubt; see the notes after the results.", "structure": {"cell": {"a": 3.778, "c": 10.804}, "sites": [["Eu", "2a", 0, 0, 0], ["Co", "4d", 0, 0.5, 0.25], ["P", "4e", 0, 0, 0.3531]], "relaxed_in": "r²SCAN", "starting_structure": "a calculated one from the Materials Project"}, "ground_state": {"method": "r²SCAN", "program": "dft", "energy_above_hull_meV_per_atom": 0, "magnetic_order": "ferromagnetic", "kind_of_order_is_decided_in_this_method": false}, "notes_on_the_results": {"notes": ["No barrier is given for interstitial Co in all three directions, since the search in the learned potential failed to reach the saddle of a hop that may decide the barrier. So DFT had no sound path to calculate. The search ran in the learned potential PET-OMat, in a supercell of 45 atoms that repeats every 9.7 Å, with the crystal's lattice held. The interstitial and its saddles were then relaxed again in a cell of 270 atoms (16.0 Å), whose energies are given. The interstitial can rest in several forms. Form A is at (0.00, 0.38, 0.50), with 2 P at 2.13 Å, 2 more P at 2.62 Å, 2 Eu at 2.42 Å and 2 Co at 2.67 Å. Form B, which is 0.71 eV higher, is at (0.00, 0.00, 0.16), with 1 Eu at 2.31 Å, 5 P at 2.45 to 2.64 Å and 4 Co at 2.39 Å. Energies are counted from the interstitial's lowest form. The interstitial's lowest hops are one from form A to form A, of 3.32 Å along ⟨110⟩, with its saddle at 0.26 eV; one from form A to form A, of 0.91 Å along a, at 0.26 eV (0.08 in the smaller cell); one from form A to form A, of 2.03 Å along ⟨110⟩, at 0.26 eV; one from form A to form B, in which 2 atoms move together, by 3.59 and 2.14 Å, at 1.26 eV; one from form A to form B, in which 2 atoms move together, by 2.74 and 2.14 Å, at 1.27 eV. Of 17 candidate hops, 10 were followed to a saddle. The search dropped 4 of the 17 beforehand, for lying over about 5 eV halfway or for sliding to another resting place. As the potential relaxes them, without DFT, the hops that it followed to a saddle cross the crystal in all three directions at 1.30 eV, which is at best an upper limit. That figure doesn't count as a value. Halfway along, and roughly relaxed by the potential in the smaller cell, one hop whose saddle wasn't reached lies at 1.42 eV. The search broke down there, so that is no result. Every barrier, place, length and energy here, but the perfect crystal's, comes from structures that the learned potential relaxed and DFT didn't. For such a defect a potential can be much farther from DFT than for a simple ion in a salt. Fixed settings of the search for hops, unless a run says otherwise: BFGS relaxes the defect's forms to 0.015 eV/Å or for 150 steps, whichever comes first. Each hop is first relaxed halfway along, in up to 5 of the roomiest ways past the atoms in between. Only hops that may bear on a barrier, and a few more, get a band, by one of those ways. Another way gets one only if its middle lies below that band's top, so a lower way can be missed. A band starts with 5 to 9 images between its ends, and has springs of 1 eV/Å² and the improved tangent. FIRE moves it to 0.3 eV/Å or for 25 steps, and then, with its top image climbing and looser limits for the others, to 0.04 eV/Å or for 80 steps. A band that passes a resting place is split there. A top image that hasn't settled is then moved on its own, by BFGS. A hop is given up if its ends relax to other places, if over 0.12 eV/Å is left on its top image, or if an atom jumps over 2.2 Å between images. In a larger cell BFGS relaxes each form and saddle to 0.01 eV/Å or for 110 steps, with a saddle kept from moving along its unstable mode, or along its band if none is found. It counts as lost there if its fastest atom's distance to one of its 4 nearest neighbours changes by over 0.3 Å. Any band still running 120 minutes into the search is stopped, and so is any relaxation at 180 minutes. Fixed settings of the denser bands in PET-OMat: up to 12 hops that still have no saddle, and may decide the easiest path or the barrier that was asked for, get such bands from two starts, and keep the lower. Those have 7 to 35 images between their ends, whatever number the run has set, and springs of 5 eV/Å². FIRE moves them whole for up to 250 steps, and only then do their top images climb, by BFGS. They are given up 220 minutes into the search, and in this potential the search's other two limits on time are 180 minutes longer than usual. In the supercell the potential has 0.08 eV for the saddle that limits its own easiest path, and on the same structures, with no atom moved, a second potential, MACE-MPA-0, has −0.02 eV.", "The remaining notes are on the crystal's structure and ground state.", "Learned potentials relaxed some other structures of this formula and put them higher, and DFT didn't calculate them, so one may still be lower.", "The magnetic order is undecided, since the lowest states are too close to rank with confidence."]}, "run_times": {"this_calculation": ["The learned potential PET-OMat, relaxations and nudged elastic bands for an interstitial's hops, then single points of the smaller cell in MACE-MPA-0 (46 atoms, at least 10 paths, minima and saddles relaxed again with 271 atoms): 62 min on 16 vCPUs (AMD EPYC)."]}}